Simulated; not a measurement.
{"formula": "Y5Si2.25In0.75", "space_group": "P6_3/mcm", "property": "random alloy", "of": {"alloy": "Y5(Si1-xInx)3", "x": 0.25}, "method": {"name": "r²SCAN on a special quasirandom cell of 64 atoms, at 0 K and without the entropy of mixing", "program": "The DFT code, and icet 4.0 for the arrangement", "known_error": "We have no test on such alloys, and in our tests on eight alloys of two metals, the mixing energy missed the measured or fitted one by 17 meV per atom on average, and by 48 in Cu–Au."}, "notes": ["Neither end member was found to have moments, and the cell was calculated without spin.", "The formation energy is relative to hcp Y (ferromagnetic in r²SCAN, unlike the real metal; the moments lower that metal by about 40 meV per Y atom), tetragonal In and diamond Si."], "values": {"mixing_energy_meV_per_atom": 12.9, "interaction_parameter_eV_per_shared_site": 0.183, "formation_energy_eV_per_atom": -0.709, "density_g_per_cm3": 4.76, "volume_Å3_per_atom": 25.91, "volume_above_vegards_law_percent": 0.1}, "structure": {"cell": {"a": 8.588, "c": 6.491}, "sites": [["Y", "4d", "1/3", "2/3", 0], ["Y", "6g", 0.2422, 0, 0.25], [{"Si": 0.75, "In": 0.25}, "6g", 0.604, 0, 0.25]], "relaxed_in": "r²SCAN", "starting_structure": "one between the relaxed Y5Si3 and Y5In3, both begun in the structure of Y5Si3, which is a calculated one from the Materials Project"}, "ground_state": {"method": "r²SCAN", "program": "dft", "energy_above_hull_meV_per_atom": 21}, "notes_on_the_results": {"notes": ["By a learned potential, Y5In3 would distort in this structure and gain 14 meV per atom. Its energy and volume leave that out, while the alloy's cell was free to distort, so the mixing energy may be too low, and the departure from Vegard's law may be the distortion's.", "Among measured and predicted phases the hull is of Y5InSi2 (I4/mcm) and Y5Si3 (P6_3/mcm), and lies 8 meV per atom below the end members in this structure, from which the mixing energy is taken.", "The mixing energy takes the end members on the cell's own k-points, and would be 13.0 meV per atom with them on their usual meshes. In our tests on small cells of metals, the k-points left errors of up to 4 meV per atom in the mixing energy.", "The structure is the supercell's average, in Y5Si3's symmetry, and the atoms lie up to 0.36 Å from its sites. A learned potential took the relaxation's first steps, and DFT finished it."]}, "run_times": {"this_property": ["r²SCAN single point, 11 runs: from 14 s (16 atoms, 288 k-points) to 2.8 min (32 atoms, 75 k-points, spin-polarised, light settings) on 4 vCPUs, summing to 9.2 min.", "r²SCAN relaxation (16 atoms, 150 k-points, 4 steps): 59 s on 4 vCPUs (AMD EPYC 7R43).", "r²SCAN single point with band energies (16 atoms, 150 k-points, bands at 78 k-points): 3 s on one H100 GPU.", "The learned potential PET-MAD, first guess at the structure, which DFT may not use (16 atoms): 12 s on 4 vCPUs (AMD EPYC).", "r²SCAN single point, 8 runs (16 atoms): from 19 s (96 k-points, light settings) to 1.9 min (36 k-points, spin-polarised) on 4 vCPUs, summing to 9.4 min.", "r²SCAN single point, 11 runs: from 15 s (16 atoms, 96 k-points, spin-polarised, light settings) to 4.7 min (64 atoms, 72 k-points) on 16 vCPUs, summing to 15 min.", "r²SCAN relaxation, 2 runs: 11 s (16 atoms, 96 k-points, 4 steps) and 4.7 min (64 atoms, 32 k-points, 6 steps) on 16 vCPUs (Intel Xeon).", "r²SCAN single point with band energies (16 atoms, 150 k-points, bands at 68 k-points): 10 s on 16 vCPUs (AMD EPYC).", "The learned potential PET-MAD, relaxations of the shaken end members, with the choice of their supercell (64 atoms): 33 s on 4 vCPUs (Intel Xeon).", "icet and the learned potential PET-MAD, search for a special quasirandom structure, and its relaxation to start DFT from (64 atoms): 62 s on 4 vCPUs (AMD EPYC).", "Together these used 6.7 vCPU-hours and 3 s of an H100.", "Its runs, timed or not, include those on its pure end members."]}}